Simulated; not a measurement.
{"formula": "Ag2In2GeSe6", "space_group": "Cc", "property": "the gap's shift by zero-point motion and by warming, and its slope", "method": {"name": "the gap with temperature, starting from the crystal as relaxed in r²SCAN+rVV10", "program": "VASP 6.6.1; our DFT code; the learned potential PET-OMAD; the learned potential PET-MAD", "settings": {"functional": "r2SCAN"}, "run_in": "r²SCAN", "by_quantity": ["band gap: r²SCAN+rVV10's gap plus its shift to 300 K, by r²SCAN's harmonic phonons, and in part a learned potential's expansion of a structure that it relaxed and DFT didn't", "slope of the gap with temperature, zero-point shift of the gap: r²SCAN's harmonic phonons, and in part a learned potential's expansion of a structure that it relaxed and DFT didn't"], "in_general": "Second-order perturbation theory (Allen, Heine and Cardona, non-adiabatic) shifts the ground state's band edges by PBEsol's or r²SCAN's harmonic phonons, corrected for long polar waves. Thermal expansion comes from a learned potential, which relaxes the crystal itself, and its effect from the ground state's method. Anharmonicity, spin–orbit coupling and excitons are omitted. PBE's zero-point shifts mostly lie within 25% of measured ones (Miglio and others, 2020), and slopes are usually too gentle. A run that names no functional takes r²SCAN where the tool allows that for the crystal, and otherwise PBEsol. In our tests on 15 crystals, r²SCAN's zero-point shifts were 40% over measured ones at the median. PBEsol's shifts are ABINIT's or Quantum ESPRESSO 7.5's, with our own pseudopotentials. r²SCAN's are VASP's, from displaced supercells. Our scripts join the sums and work out α, the expansion, supercells' force constants and, outside ABINIT, the longest waves."}, "caution": "Some of these results are doubtful; see the notes after them.", "values": {"zero-point_shift_of_the_gap_with_r²SCAN's_phonons_in_meV": -49, "shift_of_the_gap_at_300_K_from_the_static_crystal's_with_r²SCAN's_phonons_in_meV": -103, "change_of_the_gap_with_temperature_near_300_K_with_r²SCAN's_phonons_in_meV/K": -0.249, "change_of_the_gap_with_temperature_near_300_K_at_a_fixed_lattice_with_r²SCAN's_phonons_in_meV/K": -0.315, "zero-point_shift_of_the_gap_at_a_fixed_lattice_with_r²SCAN's_phonons_in_meV": -54, "shift_of_the_gap_at_300_K_at_a_fixed_lattice_with_r²SCAN's_phonons_in_meV": -126, "band_gap_at_300_K_with_r²SCAN's_phonons_in_eV": 0.67, "Fröhlich_coupling_α_of_the_more_strongly_coupled_carrier_with_r²SCAN's_phonons": 1.3}, "structure": {"cell": {"a": 12.758, "b": 7.512, "c": 12.707, "beta": 109.69}, "sites": [["Ag", "4a", 0, 0.0906, 0], ["Ag", "4a", 0.2044, 0.2883, 0.6659], ["In", "4a", 0.0231, 0.4051, 0.3102], ["In", "4a", 0.3406, 0.0632, 0.0084], ["Ge", "4a", 0.2747, 0.2364, 0.2502], ["Se", "4a", 0.0135, 0.2612, 0.4942], ["Se", "4a", 0.1953, 0.0082, 0.8072], ["Se", "4a", 0.1967, 0.2666, 0.0567], ["Se", "4a", 0.2305, 0.4863, 0.3374], ["Se", "4a", 0.3941, 0.2347, 0.6217], ["Se", "4a", 0.4674, 0.2455, 0.2949]], "relaxed_in": "r²SCAN+rVV10", "starting_structure": "a measured one from the Crystallography Open Database"}, "notes_on_the_results": {"notes": ["The gap with temperature, by the non-adiabatic theory of Allen, Heine and Cardona in VASP, with r²SCAN's electrons and harmonic phonons in the ground state's own cell. Between the ground state's band edges this calculation has a gap of 0.79 eV.", "At a fixed lattice, zero-point motion moves the valence edge (at Γ) by +33 meV and the conduction edge (at Γ) by −21, and so the gap by −54. At 300 K these are +79, −46 and −126 meV.", "For comparison, the long-range field of polar phonons alone would bind a hole by 23 meV (α = 1.3, with ⟨√m⟩² = 0.99 electron masses), and an electron by 10 meV (α = 0.54, with ⟨√m⟩² = 0.17 electron masses). That is Fröhlich's αħω, with ε∞ = 7.6, ε₀ = 11.6 and a mean polar phonon of 18 meV. The Born charges and ε∞ are by perturbation theory in our DFT code, with r²SCAN.", "The phonons' mean energy is 16 meV. The atoms' root mean square displacements along one axis at 0 and 300 K are, in pm: Ge 4.2 and 10.3; Se 4.7 and 12.9; Ag 5.7 and 18.8; In 4.4 and 12.9.", "The thermal expansion is by the quasi-harmonic approximation to first order, in the learned potential PET-OMAD, on a structure that the potential relaxed and DFT didn't. Put on the ground state's own cell, it changes the volume by +0.35% at 0 K and +1.45% at 300 K, by which temperature it has changed a by +0.36%, b by +0.83% and c by +0.51%. In r²SCAN+rVV10 that moves the gap by +5 and +22 meV, with a slope of +0.066 meV/K near 300 K. A second learned potential, PET-MAD, gives its own expansion, likewise of a structure that it relaxed, by which the gap in r²SCAN+rVV10 moves by +3 and +8 meV, with a slope of +0.029 meV/K. Such potentials' expansions are typically 10 to 20% off measurement, and they often err on which axis expands more.", "In all, the gap lies −49 meV from the static crystal's at 0 K, and −103 meV at 300 K. Near 300 K it changes by −0.249 meV/K: −0.315 by vibrations and +0.066 by expansion. With r²SCAN+rVV10's static gap of 0.77 eV, that leaves 0.67 eV at 300 K.", "The phonons were calculated in one supercell, of 88 atoms and with one wave vector for its electrons, and interpolated to a mesh of 10×10×6, with a correction for longer polar waves. Halving that mesh moves the shifts at 0 and 300 K by 17 and 3 meV, and the slope by 0.06 meV/K. The sum's broadening, of 20 meV, makes the polar phonons' part of the slope a tenth or two too steep. The interpolation has the atoms' dipoles but not their quadrupoles, which overstates the piezoelectric coupling to sound, and can steepen the gap's fall by a few hundredths of a meV/K. Ag moves so far that anharmonicity, which is left out, probably matters at 300 K."], "on_the_method": {"caveats": ["The interpolation has the atoms' dipoles but not their quadrupoles, which overstates the piezoelectric coupling to sound, and can steepen the gap's fall by a few hundredths of a meV/K. Ag moves so far that anharmonicity, which is left out, probably matters at 300 K.", "A second learned potential, PET-MAD, gives its own expansion, likewise of a structure that it relaxed, by which the gap in r²SCAN+rVV10 moves by +3 and +8 meV, with a slope of +0.029 meV/K. Such potentials' expansions are typically 10 to 20% off measurement, and they often err on which axis expands more."]}}, "run_times": {"this_calculation": ["Our DFT code, r²SCAN single point (22 atoms, 75 k-points): 28 s on 16 vCPUs (AMD EPYC).", "Our DFT code, r²SCAN DFPT permittivity and Born charges with their ground state (22 atoms, 75 k-points, further k-points of its own for the field's response): 9.4 min on 16 vCPUs (AMD EPYC).", "The learned potential PET-OMAD, relaxation, and quasi-harmonic phonons in supercells (22-atom unit cell): 3.2 min on 16 vCPUs (AMD EPYC).", "Our DFT code, r²SCAN+rVV10 single point, 7 runs (22 atoms, 75 k-points): 19 to 38 s each on 16 vCPUs, summing to 3.0 min.", "Our DFT code, r²SCAN+rVV10 single point with band energies, 7 runs (22 atoms, 48 k-points, bands at 14 k-points): 16 to 33 s each on 16 vCPUs, summing to 2.6 min.", "The learned potential PET-MAD, relaxation, and quasi-harmonic phonons in supercells (22-atom unit cell): 2.6 min on 16 vCPUs (AMD EPYC)."]}}